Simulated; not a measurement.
{"step": "Si–H → bare Si + H in a nearby bond", "site": "a dangling bond on Si, backed by three Si (a centre of the Pb family)", "place": "0.9 Å into the Si₀.₇₅Ge₀.₂₅ from interface 1, strained Si₀.₇₅Ge₀.₂₅(110) under SiO₂", "stack": "SiO₂ on strained Si₀.₇₅Ge₀.₂₅(110)", "series": ["H that leaves one passivated site, to end in a nearby bond (at H121, a dangling bond on Si, backed by three Si (a centre of the Pb family)) in a stack of SiO₂ on strained Si₀.₇₅Ge₀.₂₅(110), by the charge", "the step X–H → bare X + H in a nearby bond (X is the site's own atom), at the dangling bonds in a stack of SiO₂ on strained Si₀.₇₅Ge₀.₂₅(110)"], "model": "The clean cell has 231 atoms and is 10.9 × 11.5 Å in the plane. It repeats 19 Å of Si₀.₇₅Ge₀.₂₅ and 12 Å of amorphous SiO₂, with no vacuum. In the plane the Si₀.₇₅Ge₀.₂₅ has r²SCAN's lattice constant of Si (a = 5.444 Å). The alloy has its share of Ge in each plane, at random, but its atoms that bond to the film's anions are all Si, and so are those that bear H. Its band edges are those of a 16-atom cell, which in r²SCAN lay within 0.06 eV (about 10% of the gap) of the mean of six random 64-atom ones. The film is one small, fully bonded network of about 2.3 g/cm³, which stands in for the glass. The channel's atoms with one, two and three bonds to O number 10, 1 and 0 at interface 1, and 10, 0 and 0 at interface 2. The cell has the bonds of a model of SiO₂ on Si(110). That is one of 48 networks that were annealed by switching bonds under a model of springs, with six H atoms on chosen sorts of site. The learned potential PET-MAD relaxed the lowest, and r²SCAN chose among eight for a low energy, a clean gap, a small field in the channel and a usual density. The cell was aged until 47 anneals and pushes with PET-MAD proposed nothing that r²SCAN put 0.01 eV lower. r²SCAN then relaxed its atoms and its period. A real interface has many local structures, and this is only one.", "method": "Plane-wave PAW DFT in our DFT code, with waves that fade out about a cutoff of 510 eV and end at 561, the one k-point (¼, ¼, ¼) and 0.01 eV of Gaussian smearing. A model of springs sketched routes for this step, with its possible partners and the sides from which they meet. A learned potential followed those, and proposed 4 routes. The meta-GGA r²SCAN took a single point at each one's top, and relaxed the ends of each, with all atoms free in a fixed lattice. It ran a climbing-image nudged elastic band of five inner images on 3 of them, and the one with about the lowest top is given, with a preference for the named bonds and for low ends. The screened hybrid HSE06 then relaxed that route's ends and band again. The values in the double range-separated hybrid HISS are single points on HSE06's structures. The values in the GGA RPBE are single points on r²SCAN's structures. The periodic images of each stage's fitted dipole are removed by this study's own model of layered dielectrics. Every functional's start, top and end were solved with a search for lower electronic states. This is one step at one site of one model, and another mechanism can be lower. The energies have no vibrations, tunnelling or temperature.", "known_errors": "Against 10 measured activation energies of H₂'s reaction with dangling bonds and of the H's loss, with zero-point terms, HSE06 was 0.35 eV off on average (16% of their size). That missed our marks, but beat predicting no change between like cases. The others' mean misses were: HISS 0.36 eV (17%), r²SCAN 0.39 eV (18%). At the Si and Ge of a channel, its barriers counted from H₂ in the gas were on average 0.33 eV too low (21%), and its energies to free an H atom 0.48 eV too high (18%). Some of the measured barriers count from H₂ dissolved in the oxide, which could move that first error by 0.1 eV (6%) either way. Those are all in Si, SiGe, SiC or SiO₂, and no other material's, passivant's or step's energy was checked. In 162 cases drawn at random, a wider search from another seed found a top over 0.1 eV lower in r²SCAN for 11, by up to 1.05 eV (65% of its barrier). In 124 cases, VASP's r²SCAN barrier on the same structures differed by 0.01 eV on average (0.9%).", "conventions": "The reaction energy is the end's less the start's. Each is this route's own local minimum, with the reactants or the products side by side, and their lowest form can lie well under it. Atoms keep their numbers in the clean stack, but for added ones and the site's own H, which follow those, and z runs across the layers. Each near atom is given in one periodic image, so a bond may cross the cell's edge. An IAO charge is an atom's charge in our DFT code's intrinsic atomic orbitals.", "bonds_in_HSE06": {"broken": ["Si110–H232", "Si114–Si120"], "formed": ["Si114–H232", "Si120–H232"]}, "barrier_eV": {"HSE06": 2.67, "HISS": 2.95, "r²SCAN": 2.54, "RPBE": 2.41}, "reverse_barrier_eV": {"HSE06": 0.82, "HISS": 0.94, "r²SCAN": 0.78, "RPBE": 0.69}, "reaction_energy_eV": {"HSE06": 1.85, "HISS": 2.01, "r²SCAN": 1.76, "RPBE": 1.73}, "agreement_of_the_functionals": {"spread_of_the_barrier": "0.54 eV, or 20% of HSE06's barrier", "all_give_the_reaction_energy_one_sign": true}, "paths": {"HSE06": {"distance_along_it_angstrom": [0.0, 0.83, 1.71, 2.57, 3.22, 3.93, 4.51], "uncorrected_energy_eV": [0.0, 0.28, 1.59, 2.67, 2.16, 1.9, 1.85], "lengths_angstrom": {"Si110–H232": [1.49, 1.49, 1.5, 2.0, 2.57, 3.03, 3.3], "Si114–Si120": [2.35, 2.35, 2.39, 2.63, 2.98, 3.19, 3.11], "Si114–H232": [4.07, 3.38, 2.62, 1.91, 1.59, 1.55, 1.56], "Si120–H232": [3.18, 2.76, 1.98, 1.57, 1.61, 1.64, 1.67]}}, "r²SCAN": {"distance_along_it_angstrom": [0.0, 0.66, 1.26, 2.06, 2.68, 3.55, 4.5], "uncorrected_energy_eV": [0.0, 0.15, 0.69, 1.9, 2.54, 1.94, 1.76], "lengths_angstrom": {"Si110–H232": [1.49, 1.5, 1.5, 1.56, 2.02, 2.75, 3.27], "Si114–Si120": [2.35, 2.35, 2.37, 2.4, 2.63, 3.1, 3.13], "Si114–H232": [4.09, 3.6, 3.01, 2.44, 1.9, 1.57, 1.56], "Si120–H232": [3.19, 2.88, 2.42, 1.77, 1.58, 1.62, 1.66]}}}, "hydrogen's_vibrations_in_r²SCAN": {"moving_atoms_with_all_others_held": ["H232"], "harmonic_modes_per_cm": {"start": [591, 620, 2118], "top": ["766i", 704, 1709], "end": [600, 765, 1989]}, "zero_point_energy_to_add_eV": {"barrier": {"H": -0.057, "D": -0.04}, "reverse_barrier": {"H": -0.058, "D": -0.041}, "reaction_energy": {"H": 0.001, "D": 0.001}}}, "rates": {"about": "Estimates as (kT/h) exp(−barrier/kT), with any zero-point term above, and with no entropy or tunnelling. They are for atoms that already lie as at that end, so the supply of a reactant isn't in them. A barrier under 0.15 eV has none, nor has a path with no top between its ends, or an end that is held or that lies over a dip. The isotope ratio is from the harmonic partition functions of the modes above. An error of 0.1 eV is a factor of 18 at 125 °C, and of 6 at 400 °C.", "forward at 125 °C": {"log10_per_second": {"HSE06": -20.2, "HISS": -23.7, "r²SCAN": -18.5, "RPBE": -16.9}, "spread_in_decades": 6.8, "rate_over_that_with_D_for_every_moving_H": 1.9}, "forward at 400 °C": {"log10_per_second": {"HSE06": -6.4, "HISS": -8.5, "r²SCAN": -5.4, "RPBE": -4.5}, "spread_in_decades": 4.0, "rate_over_that_with_D_for_every_moving_H": 1.6}, "reverse at 125 °C": {"log10_per_second": {"HSE06": 3.3, "HISS": 1.8, "r²SCAN": 3.8, "RPBE": 4.9}, "spread_in_decades": 3.1, "rate_over_that_with_D_for_every_moving_H": 1.8}, "reverse at 400 °C": {"log10_per_second": {"HSE06": 7.4, "HISS": 6.5, "r²SCAN": 7.7, "RPBE": 8.4}, "spread_in_decades": 1.9, "rate_over_that_with_D_for_every_moving_H": 1.6}}, "electrons_in_HSE06": {"gap of Si₀.₇₅Ge₀.₂₅, eV": 0.9, "start": {"iao_charges": {"H232": -0.07, "Si110": 0.02, "Si114": 0.52, "Si120": 0.54}}, "top": {"iao_charges": {"H232": 0.03, "Si110": -0.28, "Si114": 0.56, "Si120": 0.66}}, "end": {"iao_charges": {"H232": -0.17, "Si110": -0.3, "Si114": 0.75, "Si120": 0.76}}}, "ends_in_HSE06": {"start": [{"atom": "H232", "bonds_angstrom": {"Si110": 1.492}}, {"atom": "Si110", "bonds_angstrom": {"H232": 1.492, "Si120": 2.34, "Si111": 2.349, "Si99": 2.362}, "bond_angles_degrees": [107.3, 108.6, 109.5, 110.3, 110.3, 110.7]}, {"atom": "Si114", "bonds_angstrom": {"O226": 1.643, "Si116": 2.329, "Si103": 2.338, "Si120": 2.349}, "bond_angles_degrees": [104.5, 108.7, 109.9, 110.7, 111.2, 111.7]}, {"atom": "Si120", "bonds_angstrom": {"O179": 1.653, "Si110": 2.34, "Si114": 2.349, "Si98": 2.353}, "bond_angles_degrees": [107.5, 108.5, 109.1, 109.2, 110.8, 111.8]}], "end": [{"atom": "H232", "bonds_angstrom": {"Si114": 1.557, "Si120": 1.669}, "bond_angles_degrees": [149.6]}, {"atom": "Si110", "bonds_angstrom": {"Si120": 2.292, "Si111": 2.385, "Si99": 2.392}, "bond_angles_degrees": [87.6, 98.2, 99.3]}, {"atom": "Si114", "bonds_angstrom": {"H232": 1.557, "O226": 1.613, "Si103": 2.31, "Si116": 2.32}, "bond_angles_degrees": [94.9, 104.9, 105.0, 111.0, 118.2, 118.7]}, {"atom": "Si120", "bonds_angstrom": {"O179": 1.635, "H232": 1.669, "Si110": 2.292, "Si98": 2.346}, "bond_angles_degrees": [86.6, 96.2, 111.7, 111.9, 112.3, 129.4]}]}, "near_atoms_in_HSE06_angstrom": {"start": {"H232": [-0.83, -1.92, 0.86], "Si120": [1.43, 0.01, -0.29], "Si114": [0.02, 1.89, -0.31], "Si110": [0.1, -1.92, -0.31], "O226": [-0.91, 1.87, 1.05], "O179": [2.37, 0.0, 1.07], "Si157": [-2.11, 1.24, 1.92], "Si99": [-1.24, -1.93, -2.25], "O186": [-2.98, 0.25, 0.98], "Si103": [-1.29, 1.94, -2.24], "O182": [-1.53, 0.42, 3.17], "Si98": [2.72, 0.0, -2.25], "Si116": [1.26, 3.85, -0.14], "Si111": [1.43, -3.85, -0.3], "Si137": [3.95, 0.03, 1.42], "O176": [2.06, 3.59, 1.29], "O223": [-0.95, -1.99, 4.08], "O170": [2.41, -3.92, 1.02], "O205": [4.58, 1.4, 0.84], "O161": [4.62, -1.34, 0.88], "Ge106": [4.05, 1.96, -2.32], "Ge101": [4.18, -1.9, -2.24], "Ge105": [-2.72, 3.88, -2.15], "Si108": [2.67, 3.93, -2.12], "O197": [-3.16, -4.05, 1.11], "O227": [-0.9, -5.36, 1.24], "Si115": [-0.02, -5.67, -0.13], "O222": [-2.07, -4.18, 3.44], "Si154": [-2.25, -4.99, 2.06]}, "top, those over 0.1 Å from the start": {"H232": [0.0, 0.0, 0.0], "Si120": [1.51, -0.26, -0.37], "Si110": [-0.14, -2.0, -0.04], "O179": [2.37, -0.09, 1.01], "Si99": [-1.17, -1.93, -2.18]}, "end, those over 0.1 Å from the start": {"H232": [0.99, 1.12, -0.49], "Si120": [1.54, -0.45, -0.34], "Si114": [-0.15, 2.16, -0.36], "Si110": [-0.19, -1.92, 0.02], "O179": [2.43, -0.2, 1.01], "Si99": [-1.15, -1.93, -2.17], "Si103": [-1.38, 1.96, -2.3], "Si116": [1.27, 3.98, -0.14], "Si111": [1.38, -3.69, -0.28], "O161": [4.73, -1.4, 0.92], "Si115": [-0.02, -5.56, -0.14]}}, "other_routes_in_r²SCAN": ["Its top lies 0.02 eV over the given one's.", "Its top lies 0.11 eV over the given one's."], "run_times": ["r²SCAN relaxation in our DFT code (231 atoms): 51 s on 16 vCPUs (AMD EPYC).", "r²SCAN single point with a search for lower states in our DFT code, 4 runs (231 atoms): 155 to 273 s each on 16 vCPUs (AMD EPYC, Intel Xeon, Intel Xeon 6975P-C).", "sketches of the reaction's routes from a model of springs: 5 s on 2 vCPUs (AMD EPYC).", "searches for saddles and their ends with a learned potential, and not DFT (231 atoms): 26 s on one shared H100.", "r²SCAN single point in our DFT code, 4 runs (231 atoms): 56 to 79 s each on 16 vCPUs (Intel Xeon, Intel Xeon 6975P-C, Intel Xeon Platinum 8488C).", "r²SCAN relaxation of a reaction's end in our DFT code, 8 runs (231 atoms): 98 to 200 s each on 16 vCPUs (AMD EPYC, Intel Xeon, Intel Xeon 6975P-C).", "r²SCAN elastic band in our DFT code, 3 runs (231 atoms): 708 to 1,011 s each on 16 vCPUs (AMD EPYC, Intel Xeon).", "HSE06 relaxation in our DFT code (231 atoms): 279 s on 16 vCPUs (AMD EPYC).", "HSE06 single point with a search for lower states in our DFT code (231 atoms): 31 s on one H200.", "HSE06 relaxation of a reaction's end in our DFT code, 2 runs (231 atoms): 517 to 552 s each on 16 vCPUs (Intel Xeon).", "HSE06 elastic band in our DFT code (231 atoms): 1,971 s on 32 vCPUs (AMD EPYC).", "HSE06 single point with a search for lower states in our DFT code, 3 runs (231 atoms): 472 to 751 s each on 32 vCPUs (AMD EPYC).", "HISS single point with a search for lower states in our DFT code, 3 runs (231 atoms): 715 to 1,160 s each on 32 vCPUs (AMD EPYC, Intel Xeon).", "HISS single point with a search for lower states in our DFT code (231 atoms): 48 s on one H200.", "RPBE single point with a search for lower states in our DFT code, 4 runs (231 atoms): 116 to 308 s each on 16 vCPUs (AMD EPYC, AMD EPYC 9755, Intel Xeon).", "r²SCAN displacements of hydrogen in our DFT code, 3 runs (231 atoms): 154 to 332 s each on 16 vCPUs (AMD EPYC, Intel Xeon)."]}